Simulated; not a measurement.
{"guest": "O", "face": "hexagonal MoSi₂(10-11)", "about": "O in place of Si, from the face inwards. That bears on whether it gathers at the face of a growing film of MoSi2, or is buried in it. The face was cut from the crystal with a = 4.61, c = 6.60 Å, with Si outermost.", "method": "Plane-wave PAW DFT in VASP 6.6.1, with its usual datasets at 450 eV. rev-vdW-DF2 made the structures, from the proposals of the learned potential PET-MAD. RPBE, BEEF-vdW and r²SCAN+rVV10 are single points on those, with all lengths scaled to each one's own lattice. The face is an ideal one, in a small cell with no other defect, and energies are electronic unless they say otherwise. The slab is Mo18Si40, 10.2 Å thick with its lowest 18 atoms held, in a cell of 0.71 nm² by 23.8 Å. Its k-mesh is 3×3 for structures and 4×4 shifted for energies, which are extrapolated from a Gaussian smearing of 0.2 eV, and have a dipole correction. The slab's runs have no spin, and each state was tested for a magnet from one start in rev-vdW-DF2. Against rev-vdW-DF2's, lengths are +0.5% in RPBE, +0.0% in BEEF-vdW, -0.5% in r²SCAN+rVV10. The guest is counted from H2O less H2, in the gas, and the atom that it replaces from solid Si, which needn't be in equilibrium with this compound.", "search": "One Si atom was replaced in each of 4 of its planes. At each site, PET-MAD relaxed 32 starts up to 1.5 Å off the site, and DFT the lowest one or two that stayed within 2.4 Å of it and left the other atoms on theirs. Any structure in which whole planes of the film had slid was set aside, even if lower, since these values are for the unfaulted film. The guest may be lower between the atoms, on top of the face, or where a neighbour has filled the site, none of which is sought here, and nor is any barrier.", "known_errors": ["Our check against measurements, mostly quoted ones, had only lone atoms in pure metals, with no halogen and only two on a lattice site. It added the interstitials' zero-point energies. For the deepest H's energy against the enthalpy of solution in the bulk, in 14 cases (H), rev-vdW-DF2 was off by a mean 0.11 eV (24% of their mean size), and by 21% in the changes between them, which met our mark. The first figure is 42% in RPBE, 52% in BEEF-vdW and 23% in r²SCAN+rVV10. For the face's state against the deepest, beside the enthalpy of segregation, in 15 cases (C, S, Si and H), rev-vdW-DF2 was off by a mean 0.29 eV (23% of their mean size), and by 56% in the changes between them, which missed our mark. The first figure is 25% in RPBE, 25% in BEEF-vdW and 30% in r²SCAN+rVV10. Those on a lattice site were off by 0.70 eV (50%) and 0.75 eV (79%), against measurements that we had marked beforehand as weak.", "In random samples, the differences between a case's states and tops moved by a mean 0.01 eV (1% of their mean size) and at most 0.10 eV, in 174 cases, with two more k-points each way in rev-vdW-DF2. Lone atoms' formation energies then moved by a mean 0.01 eV (1% of their mean size) and at most 0.14 eV, in 171 cases. The Bader charges' grid wasn't tested.", "Our DFT code, a second code with its own datasets, differed on the energies between states and tops by a mean 0.02 eV (1% of their mean size) and at most 0.14 eV, in 122 cases, and in r²SCAN+rVV10 by a mean 0.02 eV (1% of their mean size) and at most 0.15 eV, in 122 cases. It didn't repeat the formation energies.", "On lattice sites, a larger slab moved those differences in rev-vdW-DF2 by a mean 0.11 eV (13% of their mean size) and at most 0.53 eV, in 18 cases, and the formation energies by a mean 0.09 eV (5% of their mean size) and at most 0.59 eV, in 20 cases.", "Between the atoms, a larger slab moved those differences in rev-vdW-DF2 by a mean 0.08 eV (4% of their mean size) and at most 0.37 eV, in 9 cases, and the formation energies by a mean 0.05 eV (4% of their mean size) and at most 0.20 eV, in 9 cases.", "With three times the starts, on the same potential, 1 of 119 states and 1 of 15 tops were new or over 0.05 eV lower."], "sites": [{"site_under_the_outermost_atoms_Å": 0.0, "the_guest_lies": "beside or over the vacancy, rather than in it", "formation_energy_eV": {"rev-vdW-DF2": 0.36, "RPBE": 0.54, "BEEF-vdW": 0.34, "r²SCAN+rVV10": 0.31, "range": "0.23 eV, 59% of their mean size", "signs": "agree"}, "energy_over_that_at_4.5_Å_eV": {"rev-vdW-DF2": -2.56, "RPBE": -2.89, "BEEF-vdW": -2.87, "r²SCAN+rVV10": -2.79, "range": "0.33 eV, 12% of their mean size", "signs": "agree"}, "in_rev-vdW-DF2": {"move_off_the_site_Å": 2.38, "height_over_the_clean_face's_outermost_atoms_Å": 0.42, "nearest_neighbours_Å": {"Si": [1.68], "Mo": [1.99]}, "bader_charge_e": -1.28, "largest_move_of_a_film_atom_Å": 0.22, "it_and_its_neighbours_Å": "O 0.00 0.00 0.42; Si 1.17 0.79 -0.49; Mo -0.80 -0.98 -1.11"}}, {"site_under_the_outermost_atoms_Å": 0.6, "the_guest_lies": "beside or over the vacancy, rather than in it", "formation_energy_eV": {"rev-vdW-DF2": 0.61, "RPBE": 0.82, "BEEF-vdW": 0.61, "r²SCAN+rVV10": 0.53, "range": "0.29 eV, 45% of their mean size", "signs": "agree"}, "energy_over_that_at_4.5_Å_eV": {"rev-vdW-DF2": -2.31, "RPBE": -2.62, "BEEF-vdW": -2.61, "r²SCAN+rVV10": -2.57, "range": "0.31 eV, 12% of their mean size", "signs": "agree"}, "in_rev-vdW-DF2": {"move_off_the_site_Å": 2.28, "height_over_the_clean_face's_outermost_atoms_Å": 0.3, "nearest_neighbours_Å": {"Si": [1.71, 1.73]}, "bader_charge_e": -1.57, "largest_move_of_a_film_atom_Å": 0.27, "it_and_its_neighbours_Å": "O 0.00 0.00 0.30; Si 0.75 0.87 -0.97; Si 0.60 -1.59 -0.01"}}, {"site_under_the_outermost_atoms_Å": 2.7, "the_guest_lies": "beside or over the vacancy, rather than in it", "formation_energy_eV": {"rev-vdW-DF2": 2.1, "RPBE": 2.6, "BEEF-vdW": 2.39, "r²SCAN+rVV10": 2.14, "range": "0.50 eV, 22% of their mean size", "signs": "agree"}, "energy_over_that_at_4.5_Å_eV": {"rev-vdW-DF2": -0.83, "RPBE": -0.84, "BEEF-vdW": -0.83, "r²SCAN+rVV10": -0.97, "range": "0.14 eV, 16% of their mean size", "signs": "agree"}, "in_rev-vdW-DF2": {"move_off_the_site_Å": 1.64, "height_over_the_clean_face's_outermost_atoms_Å": -1.37, "nearest_neighbours_Å": {"Si": [1.73, 1.86]}, "bader_charge_e": -1.54, "largest_move_of_a_film_atom_Å": 0.62, "it_and_its_neighbours_Å": "O 0.00 0.00 -1.37; Si 0.61 1.44 -0.62; Si 0.40 -1.38 -0.19"}}, {"site_under_the_outermost_atoms_Å": 4.5, "the_guest_lies": "beside or over the vacancy, rather than in it", "formation_energy_eV": {"rev-vdW-DF2": 2.92, "RPBE": 3.44, "BEEF-vdW": 3.22, "r²SCAN+rVV10": 3.11, "range": "0.52 eV, 16% of their mean size", "signs": "agree"}, "in_rev-vdW-DF2": {"move_off_the_site_Å": 1.14, "height_over_the_clean_face's_outermost_atoms_Å": -3.53, "nearest_neighbours_Å": {"Si": [1.7], "Mo": [2.2]}, "bader_charge_e": -1.4, "largest_move_of_a_film_atom_Å": 0.27, "it_and_its_neighbours_Å": "O 0.00 0.00 -3.53; Si 0.58 0.20 -1.95; Mo 1.85 0.57 -4.57"}}], "doubts": ["Some of these results are doubtful; see the notes after them."], "notes_on_the_results": {"doubts": ["The state at 0.0 Å isn't the lowest that was found. A structure with the guest over 2.4 Å from the site lies 0.04 eV lower, in rev-vdW-DF2 on the structures' mesh, and such structures weren't sought for themselves.", "The state at 0.6 Å isn't the lowest that was found. A structure with the guest over 2.4 Å from the site lies 0.05 eV lower, in rev-vdW-DF2 on the structures' mesh, and such structures weren't sought for themselves.", "The state at 2.7 Å isn't the lowest that was found. A structure with the guest over 2.4 Å from the site lies 0.87 eV lower, in rev-vdW-DF2 on the structures' mesh, and such structures weren't sought for themselves."]}, "run_times": ["rev-vdW-DF2 single points on a crystal at several volumes in VASP, 2 runs (2 to 9 atoms): 395 to 502 s each on 16 vCPUs (AMD EPYC, Intel Xeon).", "RPBE single points on a crystal at several volumes in VASP, 2 runs (2 to 9 atoms): 23 to 166 s each on 16 vCPUs (AMD EPYC, Intel Xeon).", "BEEF-vdW single points on a crystal at several volumes in VASP, 2 runs (2 to 9 atoms): 395 to 733 s each on 16 vCPUs (AMD EPYC).", "r²SCAN+rVV10 single points on a crystal at several volumes in VASP, 2 runs (2 to 9 atoms): 367 to 584 s each on 16 vCPUs (AMD EPYC).", "a search with the learned potential PET-MAD, 5 runs (58 atoms): 49 to 107 s each on 16 vCPUs (AMD EPYC).", "rev-vdW-DF2 relaxation of a slab in VASP, with the learned potential PET-MAD choosing the steps, 11 runs (58 atoms): 481 to 953 s each on 16 vCPUs (AMD EPYC, Intel Xeon).", "rev-vdW-DF2 single point on a slab in VASP, with Bader's charges by critic2, 5 runs (58 atoms): 354 to 629 s each on 16 vCPUs (AMD EPYC, Intel Xeon).", "RPBE, BEEF-vdW and r²SCAN+rVV10 single points on a slab in VASP, 5 runs (58 atoms): 1,675 to 2,477 s each on 16 vCPUs (AMD EPYC).", "rev-vdW-DF2 test for spin in VASP, 5 runs (58 atoms): 712 to 1,383 s each on 16 vCPUs (AMD EPYC, Intel Xeon).", "rev-vdW-DF2 relaxation of a molecule, and its single points in four functionals, in VASP, 2 runs (2 to 3 atoms): 132 to 209 s each on 16 vCPUs (AMD EPYC)."]}